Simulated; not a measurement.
{"formula": "AgCuAl2Te4", "space_group": "I-42m", "property": "point defect", "of": {"defect": "Sr on Ag's site"}, "method": {"name": "r²SCAN+rVV10 supercell at one k-point, searched from several starting structures in PBEsol, corrected for its size, and set against HSE06's band edges", "program": "VASP 6.6.1, with our DFT code for the band edges and the permittivity, and pydefect 0.10.1 for the correction"}, "notes": ["Charges from +1 to −1 were calculated, in a supercell of 48 atoms whose images lie 11.4 Å apart. There, at one mean-value k-point, away from Γ, VASP relaxed twelve defect structures with PBEsol, and then, with r²SCAN+rVV10, the best at each charge that the defect held. A relaxation stops, often at its first step in the second functional, once it is predicted to gain under 4 meV more in the first or 8 meV in the second, and that gain is counted. One that runs out of steps may have up to 50 meV left. The size correction (after Kumagai and Oba) uses a static permittivity of 9.5 to 10.0 by axis.", "Only the nearest neighbours are listed, so longer bonds may be left out.", "The remaining notes are on the crystal's structure and ground state.", "r²SCAN+rVV10 puts Cu's and Ag's filled d levels too high, so such a compound's gap is typically 0.6 to 1.1 eV too narrow, and can close.", "With spin–orbit coupling a gap in r²SCAN+rVV10 is usually too narrow, so it needn't be nearer the real one than the gap without."], "values": {"host_band_gap_eV": 1.49, "stable_charges": [1, 0], "transition_levels": [{"charges": "+1/0", "above_valence_band_eV": 1.47, "below_conduction_band_eV": 0.02, "kind": "shallow donor"}], "formation_energy_with_fermi_level_at_valence_band_top_eV": {"+1": 1.56, "0": 3.02, "-1": 4.72}, "formation_energy_with_fermi_level_in_mid_gap_eV": 2.3, "growth_for_these_energies": {"favours_the_defect": "most", "chemical_potentials_from_elements_at_0_K_eV": {"Sr": -3.81, "Ag": 0.0}, "in_equilibrium_with": ["the phases into which the crystal would decompose, in its place", "elemental Cu", "solid AgAlTe₂ from the Materials Project", "solid CuAlTe₂ from the Materials Project", "solid SrAl₂Te₄ (structure by analogy)"]}}, "structure": {"cell": {"a": 6.072, "c": 12.382}, "sites": [["Ag", "2a", 0, 0, 0], ["Cu", "2b", 0, 0, 0.5], ["Al", "4d", 0, 0.5, 0.25], ["Te", "8i", 0.2368, 0.2368, 0.3747]], "relaxed_in": "r²SCAN+rVV10", "starting_structure": "a calculated one from the Alexandria database"}, "ground_state": {"method": "r²SCAN+rVV10", "program": "our DFT code", "energy_above_hull_meV_per_atom": 22, "magnetic_order": "none"}, "notes_on_the_results": {"notes": ["Aligned by the mean electrostatic potential, HSE06's valence-band top lies 0.41 eV below r²SCAN+rVV10's, and its conduction-band bottom 0.06 eV above r²SCAN+rVV10's, whose gap is 1.02 eV with the supercell's settings. These values leave out spin–orbit coupling, which narrows the ground state's gap by 0.17 eV. Unless it is said below, a deep level stays put while those edges move, so its depth changes by that edge's shift.", "The level (+1/0) is shallow: no deeper state of its electron was found by a search that began in PBEsol, and a hydrogen-like model with a calculated band mass of 0.17 free-electron masses binds it by roughly 0.024 eV. No negative state was found to be stable in the gap (though the crossing (+1/−1) lies only 0.09 eV inside the conduction band).", "At a charge of +1, it has 4 Te at 3.08 Å, where Ag had 4 Te at 2.74 Å.", "At a charge of −1 it or the atoms near it can rearrange, but the best such structure that was found misses being stable by 0.20 eV where it comes nearest: it has 4 Te at 3.10 to 3.20 Å, 1 Al at 3.14 Å and 1 Cu at 3.56 Å, where Ag had 4 Te at 2.74 Å, and lies 0.6 Å off the site, and one Al atom has moved 1.6 Å towards the defect's site.", "These energies put the crystal 22 meV per atom above its competing phases of other formulas, which is within the functional's error, so it is taken as level with them, which narrows the chemical potentials' range or fixes them.", "At a charge of −1 the extra electrons spread widely from each of the search's usual starting structures that settled in PBEsol, whose conduction band lies too low. So four distorted starting structures were relaxed again at a k-point where that band lies 0.32 eV higher. The lowest structure that kept those electrons localised was relaxed in r²SCAN+rVV10 at the usual k-point, and kept them there too."], "on_the_method": {"known_error": "Twenty donors' levels were 0.15 eV from measured ones on average, but the seven deeper than 0.1 eV were 0.4 off and the worst 1.4; formation energies were 0.5 eV off for Schottky and Frenkel pairs, nearly all in halides, and a like calculation of neutral oxygen vacancies was 0.8 eV off."}}, "run_times": {"this_property": ["Our DFT code, r²SCAN single point, 2 runs (8 atoms): 7 s (36 k-points) and 14 s (200 k-points) on 4 vCPUs (AMD EPYC).", "Our DFT code, r²SCAN single point with band energies, 2 runs (8 atoms, 36 k-points): 10 s (bands at 14 k-points) and 15 s (bands at 49 k-points) on 4 vCPUs (AMD EPYC).", "Our DFT code, HSE06 single point with band energies (8 atoms, 75 k-points, bands at 3 k-points): 83 s on 16 vCPUs (AMD EPYC).", "Our DFT code, r²SCAN single point with band energies (8 atoms, 75 k-points, bands at 4 k-points): 8 s on 4 vCPUs (AMD EPYC).", "Our DFT code, r²SCAN DFPT Γ-point phonons, permittivity and Born charges with their ground state (8 atoms, 5×5×5 k-mesh, 9×9×9 k-mesh for the density and further k-points of its own for the field's response): 2.0 min on 16 vCPUs (AMD EPYC).", "pydefect, finite-size charge corrections, 13 runs: 2 to 3 s each on 4 vCPUs (AMD EPYC), summing to 31 s.", "Its runs, timed or not, include those on the perfect crystal, and any on an element, but not those behind its hull of competing phases."]}}